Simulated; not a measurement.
{"formula": "Sr3Mn2HfO9", "space_group": "P-3m1", "property": "magnetic ground state among collinear orders", "method": {"name": "r²SCAN+U (U = 1.7 eV on Mn)", "program": "dft", "known_error": "On oxides and halides with a U in our tests, it told rightly whether a magnet has a net moment or is an antiferromagnet in 158 of 184, missed measured ordered moments by 0.3 μB on average, and gave an order to 10 of 11 that really have none. Its competing phases and elements may have used one too. Put on one zero, their energies agreed within 0.13 meV per atom in nine of ten, but about one magnetic run in fifty ended in another state."}, "notes": ["The moments are spins alone, and a site's is that within a sphere whose radius is about 0.4 of its atom's shortest bond.", "The values with spin–orbit coupling rest on a further run, with no atom moved and the spins started along c. All the others leave it out.", "In our tests on oxides, the gap in r²SCAN with a U missed measured ones by 0.5 eV on average, and was about as often too wide as too narrow."], "caution": "Some of these results are doubtful; see the notes after them.", "values": {"magnetic_order": "antiferromagnetic", "kind_of_order_is_decided_in_this_method": true, "net_moment_μB_per_formula_unit": 0.0, "site_moments_μB": {"Mn": [2.53, -2.53]}, "with_spin_orbit": {"sizes_of_spin_moments_μB": {"Mn": 2.53}}, "without_it_on_the_same_k_points": {"sizes_of_spin_moments_μB": {"Mn": 2.53}}, "list_of_orders": [{"order": "the ground state's order (spins opposed in all of the Mn–Mn pairs at 3.87 Å and all at 5.57 Å)", "energy_meV_per_magnetic_atom": -49}, {"order": "spins opposed in all of the Mn–Mn pairs at 3.87 Å and none at 5.57 Å", "energy_meV_per_magnetic_atom": -39}, {"order": "spins opposed in 2/3 of the Mn–Mn pairs at 3.87 Å and 2/3 at 5.57 Å", "energy_meV_per_magnetic_atom": -37}, {"order": "spins opposed in 2/3 of the Mn–Mn pairs at 3.87 Å and 1/3 at 5.57 Å", "energy_meV_per_magnetic_atom": -36}, {"order": "parallel spins", "energy_meV_per_magnetic_atom": 0}]}, "structure": {"cell": {"a": 5.503, "c": 6.776}, "sites": [["Sr", "1a", 0, 0, 0], ["Sr", "2d", "1/3", "2/3", 0.317], ["Mn", "2d", "1/3", "2/3", 0.8386], ["Hf", "1b", 0, 0, 0.5], ["O", "3e", 0.5, 0, 0], ["O", "6i", 0.1735, 0.8265, 0.677]], "relaxed_in": "r²SCAN+U (U = 1.7 eV on Mn)", "starting_structure": "a calculated one from the Alexandria database"}, "ground_state": {"method": "r²SCAN+U", "program": "dft", "energy_above_hull_meV_per_atom": 15}, "notes_on_the_results": {"notes": ["By their coarse meshes of k-points, the list's energies can be several meV off.", "Spins are opposed in all of the Mn–Mn pairs at 3.86 Å and in none at 5.50 Å. The spins form alternating (001) layers, 2.2 to 4.6 Å apart. The pairs that O bridges at over 140° are Mn–O–Mn at 3.86 Å (180°), all opposed.", "This is the lowest state found from nine collinear starts. The list's distances and energies, per Mn, are from rougher runs with fewer k-points, on the structure relaxed from parallel spins. With the two compared states relaxed and with the full k-points, this state lies 48 meV per Mn below parallel spins. The list leaves out further states, from −26 up."]}}